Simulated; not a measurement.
{"formula": "(NO)(BrOF4)", "space_group": "Pnma", "property": "relaxed structure and formation energy", "method": {"name": "r²SCAN+rVV10", "program": "dft", "known_error": "On crystals of molecules or chains in our tests, it missed measured formation enthalpies by 0.07 eV per atom and volumes by 3% on average; but in 131 F-rich crystals, r²SCAN+rVV10, mostly without a U, made every volume smaller than the measured one, by 6% on average. Its competing phases and elements may have used any of our builds. Put on one zero, their energies agreed within 0.13 meV per atom in nine of ten, but about one magnetic run in fifty ended in another state."}, "notes": ["The hull is built from a list of measured and predicted phases of these elements, in the same method. Most of those were relaxed by a learned potential and then loosely by DFT, which in a few left the potential's cell as it was.", "The cohesive energy is relative to free atoms, and not to free molecules.", "A label such as O1 counts that element's sites, in the structure's order.", "A real form can lie above another if it is made at high pressure or temperature. DFT can also misrank two forms, as r²SCAN puts rutile above anatase, and hcp Co above bcc.", "In a crystal of molecules, the gap in r²SCAN+rVV10 was typically 35 to 45% narrower than by G₀W₀ in our tests."], "structure": {"cell": {"a": 5.528, "b": 5.824, "c": 13.699}, "sites": [["N", "4c", 0.0649, 0.25, 0.1464], ["Br", "4c", 0.3382, 0.25, 0.8536], ["O", "4c", 0.0773, 0.25, 0.5831], ["O", "4c", 0.2418, 0.25, 0.1135], ["F", "8d", 0.0346, 0.5138, 0.2661], ["F", "8d", 0.1815, 0.0271, 0.9305]], "relaxed_in": "r²SCAN+rVV10", "before_relaxation": {"source": "a measured one from the Crystallography Open Database", "space_group": "Pnma", "cell": {"a": 5.77, "b": 5.79, "c": 13.71}, "sites": [["N", "4c", 0.0783, 0.25, 0.1394], ["Br", "4c", 0.3321, 0.25, 0.8539], ["O", "4c", 0.0498, 0.25, 0.5768], ["O", "4c", 0.2581, 0.25, 0.1121], ["F", "8d", 0.0357, 0.5175, 0.2719], ["F", "8d", 0.1773, 0.0306, 0.9267]]}}, "values": {"formation_energy_eV_per_atom": -0.671, "energy_above_hull_meV_per_atom": 89, "cohesive_energy_eV_per_atom": 2.61, "band_gap_eV": 2.93, "gap_is_direct": false, "least_direct_gap_eV": 2.98, "density_g_per_cm3": 3.04, "volume_Å3_per_atom": 13.78, "magnetic_order": "none", "dimensions_of_bonding": 0, "is_polar": false, "nearest_neighbours_Å": {"N–O": 1.08, "Br–O": 1.58, "Br–F": 1.88}, "neighbours": {"N": "1 O at 1.08 Å", "Br": "1 O at 1.58 Å and 4 F (2 at 1.88 and 2 at 1.96 Å) [BrOF₄ square pyramid]", "O1": "1 Br at 1.58 Å", "O2": "1 N at 1.08 Å", "F1": "1 Br at 1.96 Å", "F2": "1 Br at 1.88 Å"}, "lowest_mixture_of_other_formulas": [{"formula": "BrF3", "space_group": "Cmc2_1", "share_of_atoms": 0.5, "formation_energy_eV_per_atom": -0.96, "structure_is_from": "the Materials Project"}, {"formula": "NO2F", "space_group": "Cc", "share_of_atoms": 0.5, "formation_energy_eV_per_atom": -0.532, "structure_is_by_analogy": true}], "energy_above_that_mixture_meV_per_atom": 74}, "measured": ["Measured at an unlisted temperature: a = 5.770 Å, b = 5.790 Å and c = 13.710 Å (Ellern et al., Zeitschrift für anorganische und allgemeine Chemie 628, 1991, 2002; COD 1536696). The relaxed volume is 3.7% smaller. In the measured cell, the relaxed fractional coordinates put every atom within 0.19 Å of its measured place. One Br atom's 4 nearest F in the measured crystal lie at a mean of 1.88 Å, and in the relaxed one the same atoms lie at a mean of 1.92 Å. Either the calculation or the measurement may be at fault, since published coordinates are often much less sure than the cell."], "notes_on_the_results": {"notes": ["DFT reaches this structure both by itself and after a learned potential has taken the relaxation's first steps. No distortion of lower symmetry was looked for, except any that an order of spins or orbitals brings, so the crystal may be unstable against one.", "The strongest bonds, judged by their lengths, form separate BrOF₄ and NO groups, and the shortest contact between those is N–F at 2.25 Å.", "The formation energy is relative to N₂ molecules, solid Br₂, O₂ molecules and F₂ molecules.", "The crystal lies 89 meV per atom above another structure of this formula, one from our own calculations in space group C2/m, made of separate BrF₄ and NO₂ groups. That structure has a formation energy of −0.761 eV per atom and 13.9 Å³ per atom, and is listed with 8 atoms in its primitive cell. On its own mesh of k-points, that structure's gap is 2.0 eV in r²SCAN+rVV10.", "The relaxed crystal is itself among the listed phases, one from the Materials Project, and the Materials Project or the COD lists a sample in its space group.", "No moments survive from a start with parallel spins.", "The band gap is indirect, from a point near k = (0.07, 0.34, 0) to Γ. The least direct gap lies at Γ. Here k is in the reciprocal axes of the conventional cell."]}, "run_times": {"relaxation_and_ground_state": ["The learned potential PET-MAD, first guess at the structure, which DFT may not use (32 atoms): 12 s on 4 vCPUs (AMD EPYC).", "r²SCAN+rVV10 single point, 2 runs (32 atoms, spin-polarised): 9 s (24 k-points) and 12 s (18 k-points) on 16 vCPUs (AMD EPYC).", "r²SCAN+rVV10 relaxation, 4 runs (32 atoms): from 11 s (18 k-points, 6 steps) to 21 s (24 k-points, 11 steps) on 16 vCPUs (AMD EPYC), summing to 55 s.", "r²SCAN+rVV10 single point with band energies, 2 runs (32 atoms, 24 k-points): 11 s (bands at 42 k-points) and 14 s (bands at 72 k-points) on 16 vCPUs (AMD EPYC).", "Together these used 28 vCPU-minutes."]}}